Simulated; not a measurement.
{"formula": "KHgCdCl5", "space_group": "C2/c", "property": "electric field gradients and quadrupole couplings", "method": {"name": "r²SCAN+rVV10", "program": "dft", "known_error": "These runs use's own PAW data, which differ from the ground state's."}, "notes": ["The gradients are for atoms at rest. Vzz is the tensor's principal value of largest size. A coupling is the size of eQVzz/h, for the isotope's tabulated quadrupole moment Q (Stone, IAEA, INDC(NDS)-0833, 2021). A site's number counts its element's sites in the structure's order.", "Spin–orbit coupling is left out, which can move the gradients at and beside Hg. In our tests it moved some heavy elements' by next to nothing, and Bi's in Bi₂Se₃ by over half.", "We haven't compared a gradient at Hg with measurement, so the known error doesn't cover it.", "The remaining notes are on the crystal's structure and ground state.", "The gap of a halide in r²SCAN+rVV10 is typically 25 to 35% too narrow, by our tests."], "caution": "Some of these results are doubtful; see the notes after them.", "structure": {"cell": {"a": 8.585, "b": 11.863, "c": 9.423, "beta": 110.59}, "sites": [["K", "4e", 0, 0.3462, 0.25], ["Hg", "4e", 0, 0.6795, 0.25], ["Cd", "4a", 0, 0, 0], ["Cl", "4e", 0, 0.0817, 0.25], ["Cl", "8f", 0.1236, 0.2014, 0.599], ["Cl", "8f", 0.185, 0.4409, 0.9628]], "relaxed_in": "r²SCAN+rVV10", "starting_structure": "a calculated one from the Alexandria database"}, "values": {"sites": {"K": {"Vzz_1e21_V_per_m2": 1.67, "asymmetry": 0.64, "isotope": "39K", "quadrupole_coupling_size_MHz": 2.44, "highest_NQR_line_MHz": 1.3}, "Hg": {"Vzz_1e21_V_per_m2": 10.4, "asymmetry": 0.87, "Vzz_axis": "at 61° to its shortest bond (to Cl)", "isotope": "201Hg", "quadrupole_coupling_size_MHz": 97.1, "highest_NQR_line_MHz": 54.3}, "Cd": {"Vzz_1e21_V_per_m2": -6.25, "asymmetry": 0.37}, "Cl1": {"Vzz_1e21_V_per_m2": 11.3, "asymmetry": 0.55, "isotope": "35Cl", "quadrupole_coupling_size_MHz": 22.4, "highest_NQR_line_MHz": 11.7}, "Cl2": {"Vzz_1e21_V_per_m2": 12.7, "asymmetry": 0.44, "isotope": "35Cl", "quadrupole_coupling_size_MHz": 25.1, "highest_NQR_line_MHz": 13.0}, "Cl3": {"Vzz_1e21_V_per_m2": 13.0, "asymmetry": 0.4, "isotope": "35Cl", "quadrupole_coupling_size_MHz": 25.6, "highest_NQR_line_MHz": 13.1}}}, "ground_state": {"method": "r²SCAN+rVV10", "program": "dft", "energy_above_hull_meV_per_atom": 50, "magnetic_order": "none"}, "notes_on_the_results": {"notes": ["Where the asymmetry is near 1, Vzz's sign and axis say little."]}, "run_times": {"this_property": ["r²SCAN+rVV10 single point with electric field gradients (16 atoms, 100 k-points): 50 s on 4 vCPUs (Intel Xeon)."]}}